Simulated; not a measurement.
{"formula": "V2O5", "space_group": "P-1", "property": "relaxed structure and formation energy", "method": {"name": "r²SCAN", "program": "dft", "known_error": "On oxides and halides in our tests, it missed measured formation enthalpies by 0.07 eV per atom and volumes by 1% on average. Its competing phases and elements may have used one too. Put on one zero, their energies agreed within 0.13 meV per atom in nine of ten, but about one magnetic run in fifty ended in another state."}, "notes": ["The hull is built from a list of measured and predicted phases of these elements, in the same method. Most of those were relaxed by a learned potential and then loosely by DFT, which in a few left the potential's cell as it was.", "In our tests the cohesive energies of 22 transition metals missed by 0.4 eV per atom on average, and a compound carries its elements' errors in proportion.", "A label such as V1 counts that element's sites, in the structure's order.", "A crystal with this formula and space group has been made, but this one began from another, predicted structure, and needn't have the same arrangement of atoms.", "The formation energy is relative to bcc V and O₂ molecules.", "In our tests on thirteen oxides of pentavalent V, the gap in r²SCAN was from 13% narrower than the measured one to 30% wider, and more often wider."], "structure": {"cell": {"a": 5.143, "b": 5.467, "c": 6.927, "alpha": 101.28, "beta": 93.96, "gamma": 89.91}, "sites": [["V", "2i", -0.0011, 0.4672, 0.3023], ["V", "2i", 0.2831, 0.1378, 0.0237], ["O", "2i", 0.0463, 0.8349, 0.8626], ["O", "2i", 0.1124, 0.3063, 0.7997], ["O", "2i", 0.2173, 0.5778, 0.522], ["O", "2i", 0.3458, 0.413, 0.1658], ["O", "2i", 0.4568, 0.9364, 0.1495]], "relaxed_in": "r²SCAN", "before_relaxation": {"source": "a calculated one from the Open Quantum Materials Database", "space_group": "P-1", "cell": {"a": 5.087, "b": 5.392, "c": 6.831, "alpha": 98.35, "beta": 93.72, "gamma": 92.94}, "sites": [["V", "2i", 0.0204, 0.4599, 0.3026], ["V", "2i", 0.2826, 0.1323, 0.0233], ["O", "2i", 0.0453, 0.8574, 0.8559], ["O", "2i", 0.1232, 0.3319, 0.8162], ["O", "2i", 0.2049, 0.6308, 0.5224], ["O", "2i", 0.3578, 0.4052, 0.1856], ["O", "2i", 0.4476, 0.9122, 0.148]]}}, "values": {"formation_energy_eV_per_atom": -2.377, "energy_above_hull_meV_per_atom": 100, "cohesive_energy_eV_per_atom": 5.74, "band_gap_eV": 2.32, "gap_is_direct": false, "least_direct_gap_eV": 2.41, "density_g_per_cm3": 3.17, "volume_Å3_per_atom": 13.61, "magnetic_order": "none", "dimensions_of_bonding": 3, "is_polar": false, "nearest_neighbours_Å": {"V–O": 1.63}, "neighbours": {"V1": "5 O (4 at 1.63 to 1.83 and 1 at 2.07 Å) [distorted VO₅ square pyramid]", "V2": "6 O at 1.65 to 2.14 Å [VO₆ octahedron, uneven bonds, angles 73 to 109°]", "O1": "3 V (1 at 1.82, 1 at 1.91 and 1 at 2.14 Å)", "O2": "2 V at 1.63 and 2.10 Å (157° apart)", "O3 and O5": "2 V at 1.74 to 1.85 Å (97° apart)", "O4": "2 V at 1.65 and 2.07 Å (99° apart)"}, "shortest_distances_of_other_pairs_Å": {"V–V": 2.69}, "lowest_mixture_of_other_formulas": [{"formula": "V5O12", "space_group": "P2_1/c", "share_of_atoms": 0.971, "formation_energy_eV_per_atom": -2.481, "structure_is_from": "the Materials Project"}, {"formula": "O2", "space_group": "C2/m", "share_of_atoms": 0.029, "formation_energy_eV_per_atom": -0.028, "structure_is_from": "the Materials Project"}], "energy_above_that_mixture_meV_per_atom": 33}, "measured": ["Measured on V2O5 (Pmmn): band gap 2.23 eV.", "Measured on V2O5 (Pmmn): cohesive energy 5.56 eV per atom.", "Measured on V2O5 (orthorhombic, Pmmn): cohesive energy 3802 kJ/mol, or 5.629 eV per atom (atomization energy at 0 K).", "Measured on V2O5 (orthorhombic, Pmmn): cohesive energy 3802 kJ/mol (atomization energy at 0 K).", "Measured on V2O5 (orthorhombic, Pmmn): density 3.352 g/cm³ (298 K).", "Measured on V2O5 (orthorhombic, Pmmn): density 3.35 g/cm³ (theoretical density).", "Measured on V2O5 (rhombic, Pmmn): density 3.357 g/cm³ (291 K).", "Measured on V2O5 (Pmmn): formation enthalpy -373 kcal/mol (298 K).", "Measured on V2O5 (Pmmn): formation enthalpy -1561.5 kJ/mol, or -2.312 eV/atom.", "Measured on V2O5 (Pmmn): formation enthalpy -370.6 kcal/mol (298.15 K).", "Measured on V2O5 (Pmmn): optical gap 2.31 eV (powder, diffuse reflectance).", "Measured on V2O5 (Pmmn): smallest direct gap 2.3 eV (powder, diffuse reflectance).", "Measured on V2O5 (Pmmn): volume 12.65 Å³/atom (diffraction).", "Measured on V2O5 (Pmmn): volume 12.91 Å³/atom (diffraction)."], "notes_on_the_results": {"notes": ["DFT reaches this structure both by itself and after a learned potential has taken the relaxation's first steps. No distortion of lower symmetry was looked for, except any that an order of spins or orbitals brings, so the crystal may be unstable against one.", "Through its 5 O, V1 shares edges with 2 V, and corners with 2 V (V–O–V 153 to 157°). Through its 6 O, V2 shares edges with 3 V, and corners with 2 V (V–O–V 153 to 157°).", "The strongest bonds, judged by their lengths, form a three-dimensional network, which would be layers without the V–O bonds of 2.10 Å or more.", "The crystal lies 100 meV per atom above another structure of this formula, one from our own calculations in space group P4/n. That structure has a formation energy of −2.478 eV per atom and 12.6 Å³ per atom, and is listed with 14 atoms in its primitive cell. On its own mesh of k-points, that structure's gap is 1.5 eV in r²SCAN.", "Another structure of this formula, a measured one (COD 2020756) in space group Pmmn, lies 88 meV per atom below the crystal.", "No moments survive from a start with parallel spins.", "The band gap is indirect, from the zone-boundary point k = (0.5, 0, 0) to a point near k = (−0.34, 0.38, 0.04). The least direct gap lies at a point near k = (−0.43, 0.11, 0.1). Here k is in the reciprocal axes of the conventional cell."]}, "run_times": {"relaxation_and_ground_state": ["The learned potential PET-OMat, first guess at the structure, which DFT may not use (14 atoms): 12 s on 4 vCPUs (AMD EPYC).", "r²SCAN single point (14 atoms, 48 k-points, spin-polarised): 19 s on 4 vCPUs (AMD EPYC).", "r²SCAN single point, 2 runs (14 atoms): 9 s (60 k-points, spin-polarised) and 10 s (196 k-points) on 16 vCPUs (AMD EPYC).", "r²SCAN relaxation, 2 runs (14 atoms): 10 s (36 k-points, 8 steps) and 11 s (48 k-points, 10 steps) on 16 vCPUs (AMD EPYC).", "r²SCAN single point with band energies (14 atoms, 54 k-points, bands at 180 k-points): 14 s on 16 vCPUs (AMD EPYC).", "r²SCAN single point with band energies, 2 runs (14 atoms, 54 k-points): 9 s (bands at 15 k-points) and 18 s (bands at 38 k-points) on 4 vCPUs (AMD EPYC).", "Together these used 18 vCPU-minutes."]}}